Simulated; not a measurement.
{"material": "amorphous Si₀.₉Zr₀.₁O₂ on monolayer WS₂", "family": "amorphous insulators on monolayer channels", "design": {"channel": "WS2", "host": "Si", "guest": "Zr", "share": 0.1, "nitrogen": 0}, "what": "one cell of amorphous Si₀.₉Zr₀.₁O₂", "formula": "Zr4O76Si34", "method": "Quenched from the melt with the learned potential PET-MAD, which also gave the vibrations, and relaxed with its cell in r²SCAN (our DFT code). The gap with vibrations is from one snapshot, so its difference from the gap at rest is noisy. A gap is at Γ. It passes over one filled level for every 20 anions, and up to as many empty ones that are spread over fewer than ten atoms. The optical permittivity is from r²SCAN in VASP.", "check_against_measurements": {"summary": "This method failed its check, against 20 barriers for holes by photoemission on MoS₂ and WS₂ of one or more layers. A change of insulator was 1.31 eV off (root mean square), where 0.5 was allowed and predicting no change gives 1.28. The values were 1.0 eV off, and the worst, one each of TiO₂ and ZnO, 2.5 eV. Three changes of channel on silica were 0.95 eV off, against 0.57. Six conduction edges by internal photoemission were from 0.4 eV too low to 1.4 eV too high. These figures are from before hydrogen was tethered to the anions in the melt. The channel's gap, which the barrier for electrons subtracts, is unchecked, as are the density, the permittivity and the bonds.", "properties": {}}, "caveats": ["By our own rule, a cell is partly crystallised if its cations' strongest Bragg peak is over half a perfect crystal's. Glassy ones have 0.15 to 0.4 of it, and some lie between.", "The hybrid's gaps of these glasses can miss those of real films by about 2 eV either way. Silica's is 9.9 eV against a measured 8.9 (Afanas'ev and Stesmans, 2000)."], "quench_ps": 13.8, "partly_crystallised": false, "density_g_cm3": 2.355, "optical_permittivity_zz": 2.193, "gap_ev": {"r2scan": 5.303, "hse06": 6.509, "dielectric_dependent_pbe0": 9.453, "dielectric_dependent_pbe0_with_vibrations": 9.007}, "cations": {"Si": {"anions_around": 4.029, "median_bond_angstrom": 1.623}, "Zr": {"anions_around": 6.25, "median_bond_angstrom": 2.151}}, "largest_force_left_ev_angstrom": 0.031, "structure_from_learned_potential": {"lattice_angstrom": [[12.104, 0.0, 0.0], [0.0, 12.104, 0.0], [0.0, 0.0, 12.104]], "sites_fractional": [["Si", 0.8454, 0.5918, 0.4022], ["O", 0.5953, 0.9707, 0.9318], ["O", 0.0139, 0.4264, 0.1427], ["O", 0.4807, 0.3291, 0.7413], ["O", 0.3645, 0.396, 0.5615], ["O", 0.7153, 0.9181, 0.4954], ["Si", 0.2252, 0.6871, 0.1304], ["Si", 0.6768, 0.3565, 0.1589], ["O", 0.1222, 0.4146, 0.8967], ["Zr", 0.0915, 0.2791, 0.0266], ["O", 0.3293, 0.4245, 0.9453], ["O", 0.813, 0.3001, 0.6316], ["Zr", 0.372, 0.1993, 0.0575], ["O", 0.49, 0.2621, 0.9559], ["O", 0.3601, 0.0916, 0.4073], ["O", 0.4069, 0.2325, 0.248], ["O", 0.7529, 0.8572, 0.0171], ["Zr", 0.1409, 0.0421, 0.0786], ["O", 0.5209, 0.2301, 0.4341], ["O", 0.5356, 0.0402, 0.5387], ["Si", 0.5275, 0.532, 0.1388], ["Si", 0.0016, 0.4832, 0.8612], ["O", 0.9233, 0.5498, 0.3], ["O", 0.2428, 0.5589, 0.099], ["Si", 0.7509, 0.1206, 0.1138], ["Si", 0.2511, 0.4283, 0.8369], ["O", 0.18, 0.6967, 0.2554], ["O", 0.1402, 0.9178, 0.9834], ["O", 0.7845, 0.7895, 0.8125], ["O", 0.3823, 0.1883, 0.6042], ["O", 0.3706, 0.591, 0.5866], ["O", 0.9294, 0.3056, 0.9962], ["O", 0.9193, 0.5086, 0.9675], ["O", 0.4111, 0.4112, 0.3685], ["Si", 0.0683, 0.2377, 0.4027], ["Si", 0.4805, 0.0195, 0.8819], ["O", 0.5582, 0.5879, 0.2552], ["O", 0.1371, 0.4928, 0.3056], ["O", 0.5028, 0.1214, 0.8003], ["Si", 0.1841, 0.6078, 0.3564], ["Si", 0.3063, 0.4474, 0.0766], ["O", 0.5707, 0.7518, 0.7898], ["Si", 0.9738, 0.1054, 0.2332], ["O", 0.8687, 0.163, 0.7917], ["O", 0.4284, 0.9294, 0.7997], ["O", 0.3411, 0.7552, 0.1334], ["Si", 0.4883, 0.3129, 0.3333], ["Si", 0.3012, 0.1572, 0.3058], ["O", 0.0223, 0.9914, 0.184], ["O", 0.0248, 0.1219, 0.9549], ["Si", 0.6391, 0.9201, 0.0472], ["Si", 0.8421, 0.8505, 0.9172], ["Si", 0.0302, 0.6016, 0.5519], ["Si", 0.3925, 0.504, 0.4785], ["O", 0.9096, 0.5361, 0.5102], ["Si", 0.4527, 0.7528, 0.0594], ["O", 0.6468, 0.925, 0.6972], ["O", 0.8063, 0.1095, 0.9951], ["Si", 0.766, 0.2063, 0.7139], ["Si", 0.7211, 0.7824, 0.4872], ["Si", 0.0742, 0.6983, 0.7368], ["O", 0.4213, 0.4496, 0.1429], ["Si", 0.3008, 0.6342, 0.6848], ["O", 0.0971, 0.8006, 0.8173], ["O", 0.667, 0.0182, 0.1346], ["O", 0.1384, 0.7197, 0.0352], ["O", 0.1961, 0.2248, 0.3577], ["O", 0.2713, 0.0904, 0.1919], ["O", 0.6775, 0.2322, 0.1131], ["O", 0.8928, 0.9655, 0.8718], ["O", 0.9812, 0.694, 0.6391], ["O", 0.5232, 0.5457, 0.4684], ["O", 0.5455, 0.8402, 0.1004], ["O", 0.0459, 0.6011, 0.8236], ["O", 0.8046, 0.4026, 0.1544], ["O", 0.5053, 0.6307, 0.0545], ["Si", 0.6799, 0.7992, 0.729], ["O", 0.9975, 0.3416, 0.3473], ["O", 0.4106, 0.7743, 0.937], ["Zr", 0.9576, 0.3752, 0.6048], ["O", 0.179, 0.682, 0.6552], ["O", 0.622, 0.7326, 0.4106], ["O", 0.2694, 0.3282, 0.7497], ["O", 0.7105, 0.7369, 0.6139], ["O", 0.6715, 0.2506, 0.8017], ["O", 0.2211, 0.1719, 0.9894], ["O", 0.0819, 0.4908, 0.6023], ["O", 0.3609, 0.7409, 0.7332], ["O", 0.8441, 0.1259, 0.2101], ["O", 0.6205, 0.4524, 0.0856], ["O", 0.7239, 0.542, 0.386], ["O", 0.2409, 0.3361, 0.1103], ["Si", 0.9018, 0.4156, 0.0639], ["Si", 0.4466, 0.7981, 0.8119], ["O", 0.0923, 0.6516, 0.4456], ["O", 0.2738, 0.5455, 0.7828], ["O", 0.8325, 0.724, 0.4299], ["O", 0.0015, 0.1277, 0.3618], ["Si", 0.0791, 0.8044, 0.951], ["O", 0.9476, 0.7869, 0.9694], ["Si", 0.0154, 0.4536, 0.2762], ["Si", 0.602, 0.602, 0.3811], ["Si", 0.9019, 0.0957, 0.9027], ["Si", 0.45, 0.1361, 0.5003], ["O", 0.4084, 0.0547, 0.9911], ["O", 0.0518, 0.2587, 0.5329], ["O", 0.6044, 0.3476, 0.2723], ["O", 0.7223, 0.1092, 0.6296], ["Si", 0.6553, 0.0014, 0.5878], ["O", 0.3038, 0.5798, 0.401], ["O", 0.0554, 0.1903, 0.1619], ["Si", 0.5394, 0.2467, 0.8296], ["Si", 0.3737, 0.3113, 0.6607], ["O", 0.9509, 0.4085, 0.7663]]}, "structure_after_r2scan": {"lattice_angstrom": [[11.843, 0.061, 0.222], [0.061, 12.706, -0.232], [0.222, -0.232, 11.891]], "sites_fractional": [["Si", 0.8496, 0.5924, 0.4007], ["O", 0.5863, 0.9641, 0.9311], ["O", 0.0162, 0.4166, 0.1445], ["O", 0.4894, 0.3092, 0.7372], ["O", 0.3767, 0.4011, 0.5754], ["O", 0.7121, 0.9083, 0.484], ["Si", 0.2264, 0.68, 0.134], ["Si", 0.6698, 0.3608, 0.1534], ["O", 0.1212, 0.4149, 0.8964], ["Zr", 0.092, 0.281, 0.0248], ["O", 0.3366, 0.4273, 0.9406], ["O", 0.8162, 0.2855, 0.6317], ["Zr", 0.37, 0.2009, 0.0573], ["O", 0.4896, 0.2537, 0.9528], ["O", 0.3643, 0.0934, 0.3971], ["O", 0.4041, 0.235, 0.2443], ["O", 0.7541, 0.8783, 0.0263], ["Zr", 0.1384, 0.0501, 0.0679], ["O", 0.5234, 0.2294, 0.4253], ["O", 0.5411, 0.0465, 0.5295], ["Si", 0.5308, 0.542, 0.1302], ["Si", 0.0007, 0.4831, 0.8658], ["O", 0.9347, 0.547, 0.2997], ["O", 0.2273, 0.5589, 0.0839], ["Si", 0.7401, 0.1309, 0.1082], ["Si", 0.2535, 0.4275, 0.8362], ["O", 0.1835, 0.6832, 0.2642], ["O", 0.1406, 0.9194, 0.9842], ["O", 0.783, 0.8065, 0.8162], ["O", 0.3796, 0.1923, 0.5944], ["O", 0.3887, 0.5889, 0.5939], ["O", 0.9286, 0.3083, 0.992], ["O", 0.9177, 0.5057, 0.9786], ["O", 0.3974, 0.402, 0.3753], ["Si", 0.0641, 0.2442, 0.4061], ["Si", 0.4724, 0.0143, 0.8799], ["O", 0.5635, 0.5939, 0.2495], ["O", 0.1491, 0.4866, 0.3028], ["O", 0.4991, 0.1088, 0.7967], ["Si", 0.1878, 0.598, 0.3619], ["Si", 0.3033, 0.4537, 0.073], ["O", 0.5694, 0.7629, 0.7865], ["Si", 0.9645, 0.1208, 0.2299], ["O", 0.8795, 0.1478, 0.7808], ["O", 0.4161, 0.9241, 0.8014], ["O", 0.3498, 0.7345, 0.143], ["Si", 0.4828, 0.3124, 0.3333], ["Si", 0.3004, 0.1586, 0.3029], ["O", 0.0148, 0.0103, 0.1781], ["O", 0.0255, 0.1236, 0.9519], ["Si", 0.6309, 0.9308, 0.052], ["Si", 0.8451, 0.8614, 0.9223], ["Si", 0.0242, 0.5941, 0.5587], ["Si", 0.3962, 0.4984, 0.4843], ["O", 0.9002, 0.5405, 0.5149], ["Si", 0.4628, 0.753, 0.0659], ["O", 0.644, 0.9294, 0.6914], ["O", 0.8008, 0.112, 0.9874], ["Si", 0.7751, 0.1887, 0.7062], ["Si", 0.7217, 0.7788, 0.4835], ["Si", 0.0767, 0.687, 0.7466], ["O", 0.4138, 0.4776, 0.1431], ["Si", 0.3065, 0.6269, 0.692], ["O", 0.1062, 0.786, 0.8262], ["O", 0.6492, 0.0372, 0.1309], ["O", 0.141, 0.7335, 0.0505], ["O", 0.1949, 0.2258, 0.3608], ["O", 0.2671, 0.0977, 0.1866], ["O", 0.671, 0.2412, 0.1041], ["O", 0.9042, 0.9656, 0.8743], ["O", 0.979, 0.6833, 0.6536], ["O", 0.5292, 0.5297, 0.4572], ["O", 0.5459, 0.8464, 0.1104], ["O", 0.0468, 0.5959, 0.8338], ["O", 0.7993, 0.4028, 0.1595], ["O", 0.5271, 0.6396, 0.0474], ["Si", 0.6813, 0.8122, 0.729], ["O", 0.0001, 0.3503, 0.3578], ["O", 0.4141, 0.7852, 0.9494], ["Zr", 0.9481, 0.3788, 0.6043], ["O", 0.1821, 0.6663, 0.6577], ["O", 0.6177, 0.7224, 0.4191], ["O", 0.2715, 0.3262, 0.751], ["O", 0.7199, 0.7466, 0.6144], ["O", 0.6761, 0.2259, 0.7996], ["O", 0.2211, 0.1771, 0.9846], ["O", 0.0768, 0.4863, 0.5994], ["O", 0.3548, 0.7302, 0.7525], ["O", 0.8321, 0.139, 0.2064], ["O", 0.6166, 0.4508, 0.078], ["O", 0.7291, 0.544, 0.3764], ["O", 0.2448, 0.3429, 0.1054], ["Si", 0.9008, 0.4129, 0.0675], ["Si", 0.441, 0.8003, 0.8183], ["O", 0.0878, 0.6409, 0.4505], ["O", 0.2749, 0.5376, 0.7819], ["O", 0.8356, 0.72, 0.4229], ["O", 0.9887, 0.1457, 0.3612], ["Si", 0.0829, 0.807, 0.961], ["O", 0.9467, 0.7956, 0.976], ["Si", 0.0241, 0.45, 0.2789], ["Si", 0.6042, 0.5988, 0.3776], ["Si", 0.9051, 0.092, 0.8974], ["Si", 0.4544, 0.1372, 0.4905], ["O", 0.3991, 0.0566, 0.9914], ["O", 0.0493, 0.2643, 0.5398], ["O", 0.5961, 0.3556, 0.27], ["O", 0.7355, 0.0958, 0.6165], ["Si", 0.6579, 0.9973, 0.5783], ["O", 0.3051, 0.5738, 0.4147], ["O", 0.0509, 0.1999, 0.1605], ["Si", 0.5409, 0.2283, 0.8243], ["Si", 0.3793, 0.3081, 0.6594], ["O", 0.9427, 0.4157, 0.7688]]}, "run_times": ["r²SCAN and HSE06 on the channel in our DFT code, 2 runs (3 to 12 atoms): 22 to 28 s each on 16 vCPUs (AMD EPYC, Intel Xeon).", "melt, quench and vibrations of the glass with PET-MAD, 6 runs (114 atoms): 2,374 to 2,482 s each on 4 vCPUs (AMD EPYC).", "r²SCAN relaxation of the glass in our DFT code, 6 runs (114 atoms): 124 to 277 s each on 16 vCPUs (AMD EPYC, Intel Xeon).", "levels of the glass in our DFT code, once with HSE06 and twice with dielectric-dependent PBE0, 6 runs (114 atoms): 188 to 464 s each on 16 vCPUs (AMD EPYC, Intel Xeon).", "melt and quench of the film with PET-MAD, 16 runs (135 atoms): 1,825 to 2,632 s each on 4 vCPUs (AMD EPYC).", "relaxation of the sheet on the film with PET-MAD and D3, 16 runs (171 atoms): 343 to 940 s each on 4 vCPUs (AMD EPYC).", "r²SCAN+rVV10 relaxation of the stack in our DFT code, 16 runs (171 atoms): 66 to 147 s each on 16 vCPUs (AMD EPYC, Intel Xeon)."]}